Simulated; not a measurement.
{"series": "A free film of a compound in the phase monoclinic (P2₁/c) with (-111) faces, 6 layers of cations thick, at its crystal's own lattice, bare, doped with 1 × (2 In for the host's cation and 1 O vacancy) in the cell", "what_changes": "the compound", "about": "These values are gathered from the members' own records, and the series may have further members that aren't given here. A pair of members is compared in the methods that have both. The methods disagree on it if two put it in opposite orders, each by more than any stated margin, and it's otherwise too close to tell if one is within that margin. Signs are counted likewise. A percentage is null where the mean size is within the margin. Agreement between methods doesn't show that they're right.", "quantities": [{"quantity": "the segregation energy from the middle to the top layer, in eV for each atom of the first-named dopant", "methods_and_checks": ["Single points, in VASP unless another code is named, on r²SCAN+rVV10 structures that the learned potential PET-MAD searched, at 0 K with static nuclei. One-shot HSE06 is HSE06's energy and levels on r²SCAN+rVV10's orbitals, without self-consistency. Each member is in the lowest form that was found to keep its phase and its dopants' depth, and their sites in those needn't be alike. r²SCAN+rVV10's segregation energies, against 4 estimated from annealed surfaces (Y in ZrO2 and Al2O3, Ca in MgO and Mg in Al2O3): 143% off on average (our mark is 50%), and 3 are too large in size; 4 of 4 have the right sign. This missed our marks. Their trends across dopants, and the solution energies, are unchecked. A search with twice the effort, from another seed, found a lower form, by over 0.05 eV a cell, in 3 of 35 of the dopants' depths that keep their phase. The largest gain was 1.05 eV a cell, or 70% of their mean solution energy."], "members": [{"member": "HfO2", "note": "Its record lists doubts. With the dopants in the second layer, the O vacancy has ended at or partly at the top face, so the values there include its own segregation.", "r²SCAN+rVV10": -1.033, "r²SCAN": -0.966, "PBEsol": -0.952, "LDA": -1.029, "one-shot HSE06": -0.921}, {"member": "ZrO2", "note": "Its record lists doubts. With the dopants in the second layer, the O vacancy has ended at or partly at the top face, so the values there include its own segregation.", "r²SCAN+rVV10": -0.864, "r²SCAN": -0.811, "PBEsol": -0.83, "LDA": -0.903, "one-shot HSE06": -0.799}, {"member": "Hf0.5Zr0.5O2", "note": "Its record lists doubts. With the dopants in the second layer, the O vacancy has ended at or partly at the top face, so the values there include its own segregation.", "r²SCAN+rVV10": -0.956, "r²SCAN": -0.889, "PBEsol": -0.89, "LDA": -0.971, "one-shot HSE06": -0.856}], "agreement": {"margin": 0.03, "all methods": {"on_each_member's_sign": {"agree": 3, "disagree": 0}, "on_each_pair's_order": {"agree": 3, "disagree": 0}}, "r²SCAN against r²SCAN+rVV10": {"on_each_member's_sign": {"agree": 3, "disagree": 0}, "on_each_pair's_order": {"agree": 3, "disagree": 0}, "mean_difference": 0.0623, "mean_absolute_difference_as_percent_of_the_mean_size": 6.6, "mean_absolute_difference_in_changes_between_members_as_percent_of_their_mean_size": 8.3}, "PBEsol against r²SCAN+rVV10": {"on_each_member's_sign": {"agree": 3, "disagree": 0}, "on_each_pair's_order": {"agree": 3, "disagree": 0}, "mean_difference": 0.0603, "mean_absolute_difference_as_percent_of_the_mean_size": 6.3, "mean_absolute_difference_in_changes_between_members_as_percent_of_their_mean_size": 27.8}, "LDA against r²SCAN+rVV10": {"on_each_member's_sign": {"agree": 3, "disagree": 0}, "on_each_pair's_order": {"agree": 3, "disagree": 0}, "mean_difference": -0.0167, "mean_absolute_difference_as_percent_of_the_mean_size": 2.0, "mean_absolute_difference_in_changes_between_members_as_percent_of_their_mean_size": 25.4}, "one-shot HSE06 against r²SCAN+rVV10": {"on_each_member's_sign": {"agree": 3, "disagree": 0}, "on_each_pair's_order": {"agree": 3, "disagree": 0}, "mean_difference": 0.0923, "mean_absolute_difference_as_percent_of_the_mean_size": 9.7, "mean_absolute_difference_in_changes_between_members_as_percent_of_their_mean_size": 27.8}}}, {"quantity": "the segregation energy from the middle to the second layer, in eV for each atom of the first-named dopant", "methods_and_checks": ["Single points, in VASP unless another code is named, on r²SCAN+rVV10 structures that the learned potential PET-MAD searched, at 0 K with static nuclei. One-shot HSE06 is HSE06's energy and levels on r²SCAN+rVV10's orbitals, without self-consistency. Each member is in the lowest form that was found to keep its phase and its dopants' depth, and their sites in those needn't be alike. r²SCAN+rVV10's segregation energies, against 4 estimated from annealed surfaces (Y in ZrO2 and Al2O3, Ca in MgO and Mg in Al2O3): 143% off on average (our mark is 50%), and 3 are too large in size; 4 of 4 have the right sign. This missed our marks. Their trends across dopants, and the solution energies, are unchecked. A search with twice the effort, from another seed, found a lower form, by over 0.05 eV a cell, in 3 of 35 of the dopants' depths that keep their phase. The largest gain was 1.05 eV a cell, or 70% of their mean solution energy."], "members": [{"member": "HfO2", "note": "Its record lists doubts. With the dopants in the second layer, the O vacancy has ended at or partly at the top face, so the values there include its own segregation.", "r²SCAN+rVV10": -0.353, "r²SCAN": -0.292, "PBEsol": -0.263, "LDA": -0.343, "one-shot HSE06": -0.27}, {"member": "ZrO2", "note": "Its record lists doubts. With the dopants in the second layer, the O vacancy has ended at or partly at the top face, so the values there include its own segregation.", "r²SCAN+rVV10": -0.339, "r²SCAN": -0.275, "PBEsol": -0.277, "LDA": -0.368, "one-shot HSE06": -0.272}, {"member": "Hf0.5Zr0.5O2", "note": "Its record lists doubts. With the dopants in the second layer, the O vacancy has ended at or partly at the top face, so the values there include its own segregation.", "r²SCAN+rVV10": -0.336, "r²SCAN": -0.272, "PBEsol": -0.264, "LDA": -0.354, "one-shot HSE06": -0.26}], "agreement": {"margin": 0.03, "all methods": {"on_each_member's_sign": {"agree": 3, "disagree": 0}, "on_each_pair's_order": {"agree": 0, "disagree": 0, "too_close_to_tell": 3}}, "r²SCAN against r²SCAN+rVV10": {"on_each_member's_sign": {"agree": 3, "disagree": 0}, "on_each_pair's_order": {"agree": 0, "disagree": 0, "too_close_to_tell": 3}, "mean_difference": 0.063, "mean_absolute_difference_as_percent_of_the_mean_size": 18.4, "mean_absolute_difference_in_changes_between_members_as_percent_of_their_mean_size": null}, "PBEsol against r²SCAN+rVV10": {"on_each_member's_sign": {"agree": 3, "disagree": 0}, "on_each_pair's_order": {"agree": 0, "disagree": 0, "too_close_to_tell": 3}, "mean_difference": 0.0747, "mean_absolute_difference_as_percent_of_the_mean_size": 21.8, "mean_absolute_difference_in_changes_between_members_as_percent_of_their_mean_size": null}, "LDA against r²SCAN+rVV10": {"on_each_member's_sign": {"agree": 3, "disagree": 0}, "on_each_pair's_order": {"agree": 0, "disagree": 0, "too_close_to_tell": 3}, "mean_difference": -0.0123, "mean_absolute_difference_as_percent_of_the_mean_size": 5.5, "mean_absolute_difference_in_changes_between_members_as_percent_of_their_mean_size": null}, "one-shot HSE06 against r²SCAN+rVV10": {"on_each_member's_sign": {"agree": 3, "disagree": 0}, "on_each_pair's_order": {"agree": 0, "disagree": 0, "too_close_to_tell": 3}, "mean_difference": 0.0753, "mean_absolute_difference_as_percent_of_the_mean_size": 22.0, "mean_absolute_difference_in_changes_between_members_as_percent_of_their_mean_size": null}}}, {"quantity": "the segregation energy from the second to the top layer, in eV for each atom of the first-named dopant", "methods_and_checks": ["Single points, in VASP unless another code is named, on r²SCAN+rVV10 structures that the learned potential PET-MAD searched, at 0 K with static nuclei. One-shot HSE06 is HSE06's energy and levels on r²SCAN+rVV10's orbitals, without self-consistency. Each member is in the lowest form that was found to keep its phase and its dopants' depth, and their sites in those needn't be alike. r²SCAN+rVV10's segregation energies, against 4 estimated from annealed surfaces (Y in ZrO2 and Al2O3, Ca in MgO and Mg in Al2O3): 143% off on average (our mark is 50%), and 3 are too large in size; 4 of 4 have the right sign. This missed our marks. Their trends across dopants, and the solution energies, are unchecked. A search with twice the effort, from another seed, found a lower form, by over 0.05 eV a cell, in 3 of 35 of the dopants' depths that keep their phase. The largest gain was 1.05 eV a cell, or 70% of their mean solution energy."], "members": [{"member": "HfO2", "note": "Its record lists doubts. With the dopants in the second layer, the O vacancy has ended at or partly at the top face, so the values there include its own segregation.", "r²SCAN+rVV10": -0.68, "r²SCAN": -0.674, "PBEsol": -0.689, "LDA": -0.687, "one-shot HSE06": -0.651}, {"member": "ZrO2", "note": "Its record lists doubts. With the dopants in the second layer, the O vacancy has ended at or partly at the top face, so the values there include its own segregation.", "r²SCAN+rVV10": -0.525, "r²SCAN": -0.535, "PBEsol": -0.553, "LDA": -0.536, "one-shot HSE06": -0.526}, {"member": "Hf0.5Zr0.5O2", "note": "Its record lists doubts. With the dopants in the second layer, the O vacancy has ended at or partly at the top face, so the values there include its own segregation.", "r²SCAN+rVV10": -0.62, "r²SCAN": -0.618, "PBEsol": -0.626, "LDA": -0.616, "one-shot HSE06": -0.596}], "agreement": {"margin": 0.03, "all methods": {"on_each_member's_sign": {"agree": 3, "disagree": 0}, "on_each_pair's_order": {"agree": 3, "disagree": 0}}, "r²SCAN against r²SCAN+rVV10": {"on_each_member's_sign": {"agree": 3, "disagree": 0}, "on_each_pair's_order": {"agree": 3, "disagree": 0}, "mean_difference": -0.000667, "mean_absolute_difference_as_percent_of_the_mean_size": 1.0, "mean_absolute_difference_in_changes_between_members_as_percent_of_their_mean_size": 10.3}, "PBEsol against r²SCAN+rVV10": {"on_each_member's_sign": {"agree": 3, "disagree": 0}, "on_each_pair's_order": {"agree": 3, "disagree": 0}, "mean_difference": -0.0143, "mean_absolute_difference_as_percent_of_the_mean_size": 2.4, "mean_absolute_difference_in_changes_between_members_as_percent_of_their_mean_size": 14.2}, "LDA against r²SCAN+rVV10": {"on_each_member's_sign": {"agree": 3, "disagree": 0}, "on_each_pair's_order": {"agree": 3, "disagree": 0}, "mean_difference": -0.00467, "mean_absolute_difference_as_percent_of_the_mean_size": 1.2, "mean_absolute_difference_in_changes_between_members_as_percent_of_their_mean_size": 9.7}, "one-shot HSE06 against r²SCAN+rVV10": {"on_each_member's_sign": {"agree": 3, "disagree": 0}, "on_each_pair's_order": {"agree": 3, "disagree": 0}, "mean_difference": 0.0173, "mean_absolute_difference_as_percent_of_the_mean_size": 3.0, "mean_absolute_difference_in_changes_between_members_as_percent_of_their_mean_size": 19.4}}}, {"quantity": "the solution energy in the middle, against the dopants' and the host's own compounds, in eV for each atom of the first-named dopant", "methods_and_checks": ["Single points, in VASP unless another code is named, on r²SCAN+rVV10 structures that the learned potential PET-MAD searched, at 0 K with static nuclei. One-shot HSE06 is HSE06's energy and levels on r²SCAN+rVV10's orbitals, without self-consistency. Each member is in the lowest form that was found to keep its phase and its dopants' depth, and their sites in those needn't be alike. r²SCAN+rVV10's segregation energies, against 4 estimated from annealed surfaces (Y in ZrO2 and Al2O3, Ca in MgO and Mg in Al2O3): 143% off on average (our mark is 50%), and 3 are too large in size; 4 of 4 have the right sign. This missed our marks. Their trends across dopants, and the solution energies, are unchecked. A search with twice the effort, from another seed, found a lower form, by over 0.05 eV a cell, in 3 of 35 of the dopants' depths that keep their phase. The largest gain was 1.05 eV a cell, or 70% of their mean solution energy."], "members": [{"member": "HfO2", "note": "Its record lists doubts. With the dopants in the second layer, the O vacancy has ended at or partly at the top face, so the values there include its own segregation.", "r²SCAN+rVV10": 1.088, "r²SCAN": 1.044, "PBEsol": 1.023, "LDA": 1.068, "one-shot HSE06": 1.011}, {"member": "ZrO2", "note": "Its record lists doubts. With the dopants in the second layer, the O vacancy has ended at or partly at the top face, so the values there include its own segregation.", "r²SCAN+rVV10": 1.045, "r²SCAN": 1.002, "PBEsol": 0.996, "LDA": 1.051, "one-shot HSE06": 0.981}, {"member": "Hf0.5Zr0.5O2", "note": "Its record lists doubts. With the dopants in the second layer, the O vacancy has ended at or partly at the top face, so the values there include its own segregation.", "r²SCAN+rVV10": 1.047, "r²SCAN": 1.004, "PBEsol": 0.993, "LDA": 1.043, "one-shot HSE06": 0.981}], "agreement": {"margin": 0.03, "all methods": {"on_each_member's_sign": {"agree": 3, "disagree": 0}, "on_each_pair's_order": {"agree": 0, "disagree": 0, "too_close_to_tell": 3}}, "r²SCAN against r²SCAN+rVV10": {"on_each_member's_sign": {"agree": 3, "disagree": 0}, "on_each_pair's_order": {"agree": 2, "disagree": 0, "too_close_to_tell": 1}, "mean_difference": -0.0433, "mean_absolute_difference_as_percent_of_the_mean_size": 4.1, "mean_absolute_difference_in_changes_between_members_as_percent_of_their_mean_size": null}, "PBEsol against r²SCAN+rVV10": {"on_each_member's_sign": {"agree": 3, "disagree": 0}, "on_each_pair's_order": {"agree": 0, "disagree": 0, "too_close_to_tell": 3}, "mean_difference": -0.056, "mean_absolute_difference_as_percent_of_the_mean_size": 5.3, "mean_absolute_difference_in_changes_between_members_as_percent_of_their_mean_size": null}, "LDA against r²SCAN+rVV10": {"on_each_member's_sign": {"agree": 3, "disagree": 0}, "on_each_pair's_order": {"agree": 0, "disagree": 0, "too_close_to_tell": 3}, "mean_difference": -0.006, "mean_absolute_difference_as_percent_of_the_mean_size": 0.9, "mean_absolute_difference_in_changes_between_members_as_percent_of_their_mean_size": null}, "one-shot HSE06 against r²SCAN+rVV10": {"on_each_member's_sign": {"agree": 3, "disagree": 0}, "on_each_pair's_order": {"agree": 0, "disagree": 0, "too_close_to_tell": 3}, "mean_difference": -0.069, "mean_absolute_difference_as_percent_of_the_mean_size": 6.5, "mean_absolute_difference_in_changes_between_members_as_percent_of_their_mean_size": null}}}, {"quantity": "the solution energy in the top layer, against the dopants' and the host's own compounds, in eV for each atom of the first-named dopant", "methods_and_checks": ["Single points, in VASP unless another code is named, on r²SCAN+rVV10 structures that the learned potential PET-MAD searched, at 0 K with static nuclei. One-shot HSE06 is HSE06's energy and levels on r²SCAN+rVV10's orbitals, without self-consistency. Each member is in the lowest form that was found to keep its phase and its dopants' depth, and their sites in those needn't be alike. r²SCAN+rVV10's segregation energies, against 4 estimated from annealed surfaces (Y in ZrO2 and Al2O3, Ca in MgO and Mg in Al2O3): 143% off on average (our mark is 50%), and 3 are too large in size; 4 of 4 have the right sign. This missed our marks. Their trends across dopants, and the solution energies, are unchecked. A search with twice the effort, from another seed, found a lower form, by over 0.05 eV a cell, in 3 of 35 of the dopants' depths that keep their phase. The largest gain was 1.05 eV a cell, or 70% of their mean solution energy."], "members": [{"member": "HfO2", "note": "Its record lists doubts. With the dopants in the second layer, the O vacancy has ended at or partly at the top face, so the values there include its own segregation.", "r²SCAN+rVV10": 0.056, "r²SCAN": 0.078, "PBEsol": 0.072, "LDA": 0.038, "one-shot HSE06": 0.09}, {"member": "ZrO2", "note": "Its record lists doubts. With the dopants in the second layer, the O vacancy has ended at or partly at the top face, so the values there include its own segregation.", "r²SCAN+rVV10": 0.181, "r²SCAN": 0.192, "PBEsol": 0.166, "LDA": 0.148, "one-shot HSE06": 0.183}, {"member": "Hf0.5Zr0.5O2", "note": "Its record lists doubts. With the dopants in the second layer, the O vacancy has ended at or partly at the top face, so the values there include its own segregation.", "r²SCAN+rVV10": 0.091, "r²SCAN": 0.115, "PBEsol": 0.103, "LDA": 0.072, "one-shot HSE06": 0.125}], "agreement": {"margin": 0.03, "all methods": {"on_each_member's_sign": {"agree": 3, "disagree": 0}, "on_each_pair's_order": {"agree": 3, "disagree": 0}}, "r²SCAN against r²SCAN+rVV10": {"on_each_member's_sign": {"agree": 3, "disagree": 0}, "on_each_pair's_order": {"agree": 3, "disagree": 0}, "mean_difference": 0.019, "mean_absolute_difference_as_percent_of_the_mean_size": 17.4, "mean_absolute_difference_in_changes_between_members_as_percent_of_their_mean_size": 10.4}, "PBEsol against r²SCAN+rVV10": {"on_each_member's_sign": {"agree": 3, "disagree": 0}, "on_each_pair's_order": {"agree": 3, "disagree": 0}, "mean_difference": 0.00433, "mean_absolute_difference_as_percent_of_the_mean_size": 13.1, "mean_absolute_difference_in_changes_between_members_as_percent_of_their_mean_size": 24.8}, "LDA against r²SCAN+rVV10": {"on_each_member's_sign": {"agree": 3, "disagree": 0}, "on_each_pair's_order": {"agree": 3, "disagree": 0}, "mean_difference": -0.0233, "mean_absolute_difference_as_percent_of_the_mean_size": 21.3, "mean_absolute_difference_in_changes_between_members_as_percent_of_their_mean_size": 12.0}, "one-shot HSE06 against r²SCAN+rVV10": {"on_each_member's_sign": {"agree": 3, "disagree": 0}, "on_each_pair's_order": {"agree": 3, "disagree": 0}, "mean_difference": 0.0233, "mean_absolute_difference_as_percent_of_the_mean_size": 21.3, "mean_absolute_difference_in_changes_between_members_as_percent_of_their_mean_size": 25.6}}}, {"quantity": "the change in the top's vacuum level over the bottom's, with the dopants in the top layer, in eV", "methods_and_checks": ["Single points, in VASP unless another code is named, on r²SCAN+rVV10 structures that the learned potential PET-MAD searched, at 0 K with static nuclei. One-shot HSE06 is HSE06's energy and levels on r²SCAN+rVV10's orbitals, without self-consistency. Each member is in the lowest form that was found to keep its phase and its dopants' depth, and their sites in those needn't be alike. It hasn't been checked against measurements. A search with twice the effort, from another seed, found a lower form, by over 0.05 eV a cell, in 3 of 35 of the dopants' depths that keep their phase. The largest gain was 1.05 eV a cell, or 70% of their mean solution energy. A doped film often has several nearly tied forms, and which is lowest can change the vacuum's step by 1 eV, or as much as its whole size."], "members": [{"member": "HfO2", "note": "Its record lists doubts. With the dopants in the second layer, the O vacancy has ended at or partly at the top face, so the values there include its own segregation.", "r²SCAN+rVV10": -0.63, "r²SCAN": -0.63, "PBEsol": -0.56, "LDA": -0.56}, {"member": "ZrO2", "note": "Its record lists doubts. With the dopants in the second layer, the O vacancy has ended at or partly at the top face, so the values there include its own segregation.", "r²SCAN+rVV10": -0.49, "r²SCAN": -0.49, "PBEsol": -0.44, "LDA": -0.43}, {"member": "Hf0.5Zr0.5O2", "note": "Its record lists doubts. With the dopants in the second layer, the O vacancy has ended at or partly at the top face, so the values there include its own segregation.", "r²SCAN+rVV10": -0.57, "r²SCAN": -0.57, "PBEsol": -0.51, "LDA": -0.52}], "agreement": {"margin": 0.05, "all methods": {"on_each_member's_sign": {"agree": 3, "disagree": 0}, "on_each_pair's_order": {"agree": 2, "disagree": 0, "too_close_to_tell": 1}}, "r²SCAN against r²SCAN+rVV10": {"on_each_member's_sign": {"agree": 3, "disagree": 0}, "on_each_pair's_order": {"agree": 3, "disagree": 0}, "mean_difference": 0.0, "mean_absolute_difference_as_percent_of_the_mean_size": 0.0, "mean_absolute_difference_in_changes_between_members_as_percent_of_their_mean_size": 0.0}, "PBEsol against r²SCAN+rVV10": {"on_each_member's_sign": {"agree": 3, "disagree": 0}, "on_each_pair's_order": {"agree": 2, "disagree": 0, "too_close_to_tell": 1}, "mean_difference": 0.06, "mean_absolute_difference_as_percent_of_the_mean_size": 10.7, "mean_absolute_difference_in_changes_between_members_as_percent_of_their_mean_size": 14.3}, "LDA against r²SCAN+rVV10": {"on_each_member's_sign": {"agree": 3, "disagree": 0}, "on_each_pair's_order": {"agree": 2, "disagree": 0, "too_close_to_tell": 1}, "mean_difference": 0.06, "mean_absolute_difference_as_percent_of_the_mean_size": 10.7, "mean_absolute_difference_in_changes_between_members_as_percent_of_their_mean_size": 14.3}}}]}